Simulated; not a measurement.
{"formula": "Cu2MnSnSe4", "space_group": "I-42m", "property": "Bader charges", "method": {"name": "r²SCAN, with Bader's analysis of the density", "program": "our DFT code", "known_error": "In our tests on over 100 crystals, our DFT code's and VASP's mean charges of an element differed by 0.01 e in the median, and by about 0.3 e at most, in perchlorates, where our DFT code's match a calculation with all the electrons."}, "notes": ["A Bader charge is not an oxidation state: in a salt it's usually smaller, and in an alloy it also counts how the atoms share the space.", "Our own script averages the atoms' charges, and gives any maximum of the density on a bond between two like atoms of a non-metal or metalloid to those atoms.", "The values leave out spin–orbit coupling.", "The remaining notes are on the crystal's structure and ground state.", "The ground state's band edges weren't searched for again with spin–orbit coupling, so its gap with that may be too wide. The ground state's two gaps alone don't show whether spin–orbit coupling has inverted the bands.", "r²SCAN can choose the wrong magnetic order, or give one to a crystal that really has none."], "caution": "The crystal's structure or ground state is in some doubt; see the notes after the results.", "structure": {"cell": {"a": 5.763, "c": 11.413}, "sites": [["Cu", "4d", 0, 0.5, 0.25], ["Mn", "2a", 0, 0, 0], ["Sn", "2b", 0, 0, 0.5], ["Se", "8i", 0.2468, 0.2468, 0.1362]], "relaxed_in": "r²SCAN", "starting_structure": "a calculated one from the Materials Project"}, "values": {"mean_charges_e": {"Cu": 0.43, "Mn": 1.11, "Sn": 1.21, "Se": -0.79}, "mean_basin_volumes_Å3": {"Cu": 15.4, "Mn": 15.5, "Sn": 21.9, "Se": 30.3}}, "ground_state": {"method": "r²SCAN", "program": "our DFT code", "energy_above_hull_meV_per_atom": 12, "magnetic_order": "antiferromagnetic"}, "notes_on_the_results": {"notes": ["The remaining notes are on the crystal's structure and ground state.", "Calculated moments can open a gap as narrow as this crystal's in one that is really a metal, as r²SCAN's do in TaSe₂, though a real gap may also be wider."]}, "run_times": {"this_property": ["Our DFT code, r²SCAN single point with Bader charges (16 atoms, 300 k-points, spin-polarised): 2.5 min on 16 vCPUs (Intel Xeon)."]}}